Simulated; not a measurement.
{"formula": "K2MgH2F2", "space_group": "I4/mmm", "property": "band gap", "method": {"name": "HSE06, without phonons or spin–orbit coupling, but for the values that name the coupling", "program": "dft"}, "notes": ["Coordinates of k are in the reciprocal axes of the conventional cell."], "structure": {"cell": {"a": 3.916, "c": 13.29}, "sites": [["K", "4e", 0, 0, 0.3508], ["Mg", "2a", 0, 0, 0], ["H", "4c", 0, 0.5, 0], ["F", "4e", 0, 0, 0.1518]], "relaxed_in": "r²SCAN", "starting_structure": "a calculated one from the Alexandria database"}, "values": {"band_gap_eV": 4.64, "gap_type": "indirect, but nearly direct", "valence_top_at": "Γ", "conduction_bottom_at": "zone-boundary point k = (0, 0, 1)", "least_direct_gap_eV": 4.65, "least_direct_gap_at": "zone-boundary point k = (0, 0, 1)", "band_gap_with_spin_orbit_eV": 4.64}, "ground_state": {"method": "r²SCAN", "program": "dft", "energy_above_hull_meV_per_atom": 22, "band_gap_eV": 4.01, "magnetic_order": "none"}, "notes_on_the_results": {"notes": ["Spin–orbit coupling doesn't change the gap in r²SCAN on this structure, and so is taken not to change HSE06's."], "on_the_method": {"known_error": "In our tests on ten ionic halides to which it gave 4 to 6 eV, HSE06 was 1.1 to 2.6 eV narrower than the measured band gap."}}, "run_times": {"this_property": ["HSE06 single point with band energies (7 atoms, 75 k-points, bands at 1 k-point): 9 s on 16 vCPUs (Intel Xeon).", "r²SCAN+SOC single point with band energies (7 atoms, 100 k-points, with a search for the band edges over many further k-points): 6 s on 16 vCPUs (Intel Xeon).", "Together these used 4.0 vCPU-minutes.", "Of these, the runs added for a study of the band edges with spin–orbit coupling (methods run: r²SCAN+SOC) used 96 vCPU-seconds.", "A calculation may also rest on runs that weren't added for it."]}}